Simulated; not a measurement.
{"formula": "Mn2CoAl", "space_group": "F-43m", "property": "a calculation that gave no result", "of": {"calculation": "quasi-harmonic phonons", "settings": {"functional": "r2SCAN", "axes": false}}, "method": {"name": "quasi-harmonic phonons, for the crystal as relaxed in r²SCAN", "program": "dft"}, "notes": ["The remaining notes are on the crystal's structure and ground state.", "A real form can lie above another if it is made at high pressure or temperature. DFT can also misrank two forms, as r²SCAN puts rutile above anatase, and hcp Co above bcc.", "r²SCAN puts the magnetic metals Cr, Fe and Co too low in energy beside many of their compounds, so one that has been made can seem unstable, most of all where that element is among its competing phases.", "r²SCAN can give a metal moments that are too large, or that the real one lacks, and can choose the wrong order.", "r²SCAN's large moments on Mn made several metals' volumes over 5% too large in our tests."], "caution": "Some of these results are doubtful; see the notes after them.", "structure": {"cell": {"a": 5.838}, "sites": [["Mn", "4a", 0, 0, 0], ["Mn", "4c", 0.25, 0.25, 0.25], ["Co", "4b", 0.5, 0.5, 0.5], ["Al", "4d", 0.75, 0.75, 0.75]], "relaxed_in": "r²SCAN", "starting_structure": "a calculated one from the Materials Project"}, "ground_state": {"method": "r²SCAN", "program": "dft", "energy_above_hull_meV_per_atom": 29, "magnetic_order": "ferrimagnetic"}, "notes_on_the_results": {"notes": ["The expansion isn't settled, since in at least one of its runs a moment ended 0.3 μB from its value in the relaxed crystal, because either the moments are delicate or that run settled in another magnetic state.", "The remaining notes are on the crystal's structure and ground state.", "The crystal lies 29 meV per atom above another structure of this formula, one from our own calculations in space group Fm-3m."]}, "run_times": {"this_calculation": ["The learned potential PET-OMat, relaxation, and quasi-harmonic phonons in supercells (4-atom unit cell): 43 s on 4 vCPUs (AMD EPYC).", "r²SCAN single point, 6 runs (4 atoms, 14×14×14 k-mesh, spin-polarised): 17 to 24 s each on 4 vCPUs (AMD EPYC), summing to 2.0 min.", "r²SCAN single point, 24 runs (16 atoms, spin-polarised): from 31 s to 50 s (both of those: 128 k-points) on 16 vCPUs (AMD EPYC), summing to 16 min.", "Together these used 4.5 vCPU-hours."]}}